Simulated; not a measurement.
{"formula": "C4H7InO5", "space_group": "Cmcm", "property": "electronic permittivity and Born charges", "method": {"name": "HSE06 perturbation theory, with the ions held, on the structure from r²SCAN+rVV10", "program": "dft", "known_error": "In our tests of HSE06 on 19 crystals without moments, the electronic permittivity was typically 2% from the measured one, and at worst 35% too low, but no tested crystal was molecular or hydrogen-bonded."}, "notes": ["The indices and the reflectance, at normal incidence, hold well below the gap and above the vibrations, and the polarisability is by Clausius and Mossotti's relation. A single permittivity is a mean over directions, and the single index and the reflectance follow from the mean electronic permittivity. The principal indices are listed lowest first, and the birefringence is their spread.", "Tensors have x along a and y in the plane of a and b, and a Born tensor is that of the atom at its site's listed position, with a row for each direction of the field. An element's sites are numbered in the structure's order.", "The remaining notes are on the crystal's structure and ground state.", "The gap in r²SCAN+rVV10 is typically 20 to 30% too narrow, by our tests."], "caution": "Some of these results are doubtful; see the notes after them.", "structure": {"cell": {"a": 14.525, "b": 6.527, "c": 7.29}, "sites": [["In", "4a", 0, 0, 0], ["H", "4c", 0, 0.3067, 0.25], ["H", "8g", 0.1811, 0.4272, 0.25], ["H", "16h", 0.2542, 0.4045, 0.6272], ["C", "8g", 0.1355, 0.7337, 0.25], ["C", "8g", 0.2122, 0.5799, 0.25], ["O", "4c", 0, 0.1596, 0.25], ["O", "16h", 0.1056, 0.2088, 0.5955]], "relaxed_in": "r²SCAN+rVV10", "starting_structure": "a measured one from the Crystallography Open Database"}, "values": {"electronic_permittivity": 2.37, "refractive_index": 1.54, "principal_refractive_indices": [1.502, 1.518, 1.596], "birefringence": 0.094, "reflectance_below_the_gap": 0.045, "electronic_polarisability_Å3_per_formula_unit": 12.9, "electronic_permittivity_tensor": [[2.3, 0, 0], [0, 2.26, 0], [0, 0, 2.55]], "born_charges_e": [{"site": "In", "mean": 3.35, "tensor": [[3.29, 0, 0], [0, 2.99, -0.26], [0, -0.66, 3.78]]}, {"site": "H1", "mean": 0.33, "tensor": [[0.38, 0, 0], [0, 0.28, 0], [0, 0, 0.33]]}, {"site": "H2", "mean": 0.08, "tensor": [[0.04, -0.04, 0], [-0.04, 0.04, 0], [0, 0, 0.15]]}, {"site": "H3", "mean": 0.07, "tensor": [[0.06, -0.01, 0.05], [-0.05, 0.12, -0.05], [0.03, -0.03, 0.03]]}, {"site": "C1", "mean": 1.72, "tensor": [[1.11, -0.66, 0], [-0.69, 1.02, 0], [0, 0, 3.04]]}, {"site": "C2", "mean": -0.23, "tensor": [[-0.21, 0.29, 0], [0.18, -0.37, 0], [0, 0, -0.1]]}, {"site": "O1", "mean": -1.32, "tensor": [[-0.98, 0, 0], [0, -1.21, 0], [0, 0, -1.78]]}, {"site": "O2", "mean": -1.45, "tensor": [[-1.2, -0.44, -0.43], [-0.43, -0.98, -0.39], [-0.66, -0.62, -2.16]]}]}, "ground_state": {"method": "r²SCAN+rVV10", "program": "dft", "energy_above_hull_meV_per_atom": 113, "magnetic_order": "none"}, "notes_on_the_results": {"notes": ["The structure's stability wasn't tested in HSE06. In r²SCAN+rVV10 a vibration at Γ is imaginary, at 183i cm⁻¹."]}, "run_times": {"this_property": ["HSE06 single point (34 atoms, 6 k-points): 12 s on 16 vCPUs (AMD EPYC).", "HSE06 DFPT permittivity and Born charges with their ground state (34 atoms, 6 k-points, further k-points of its own for the field's response): 40 s on 16 vCPUs (AMD EPYC).", "Together these used 14 vCPU-minutes."]}}